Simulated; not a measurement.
{"formula": "Tl2MnF5·H2O", "space_group": "Cmcm", "property": "relaxed structure and formation energy", "method": {"name": "r²SCAN+U+rVV10 (U = 1.7 eV on Mn)", "program": "our DFT code", "known_error": "On oxides and halides with a U in our tests, it missed measured formation enthalpies by 0.03 eV per atom and volumes by 2% on average; but in 131 F-rich crystals, r²SCAN+rVV10, mostly without a U, made every volume smaller than the measured one, by 6% on average. Its competing phases and elements may have used any of our builds. Put on one zero, their energies agreed within 0.13 meV per atom in nine of ten, but about one magnetic run in fifty ended in another state."}, "notes": ["A learned potential took the relaxation's first steps, and DFT finished it. No distortion of lower symmetry was looked for, except any that an order of spins or orbitals brings, so the crystal may be unstable against one.", "The values with spin–orbit coupling rest on a further run, with no atom moved and the spins started along c. All the others leave it out. In our tests on six compounds, our DFT code and VASP differed by 0.01 eV per atom on average in the coupling's effect on the formation energy.", "The hull is built from a list of measured and predicted phases of these elements, in the same method. Most of those were relaxed by a learned potential and then loosely by DFT, which in a few left the potential's cell as it was.", "The energies of the metals with a U, and of O₂, F₂ and Cl₂, each have a shift that is fitted to measured formation enthalpies.", "In our tests on fluorides of Cr and Co, the method favoured the metal's higher valence by about 0.2 eV per metal atom, which bears on the energy above the hull.", "A label such as F1 counts that element's sites, in the structure's order.", "Our list of phases has no other structure of this formula, so none was compared.", "In our tests on five chlorides and bromides, the gap in r²SCAN with a U was up to 1.5 eV too narrow. We have tested no fluoride, whose gap may be several eV too narrow.", "r²SCAN+U+rVV10 can choose the wrong magnetic order, or give one to a crystal that really has none."], "caution": "Some of these results are doubtful; see the notes after them.", "values": {"formation_energy_eV_per_atom": -2.057, "energy_above_hull_meV_per_atom": 0, "band_gap_eV": 2.08, "gap_is_direct": true, "least_direct_gap_eV": 2.08, "density_g_per_cm3": 6.33, "volume_Å3_per_atom": 13.75, "magnetic_order": "antiferromagnetic", "kind_of_order_is_decided_in_this_method": true, "net_moment_μB_per_formula_unit": 0.0, "formation_energy_with_spin_orbit_eV_per_atom": -2.021, "band_gap_with_spin_orbit_eV": 2.06, "dimensions_of_bonding": 3, "is_polar": false, "nearest_neighbours_Å": {"O–H": 0.98, "H–F": 1.73, "Mn–F": 1.86, "Tl–O": 2.76}, "neighbours": {"Tl": "1 O at 2.76 Å and 4 F (2 at 2.77 and 2 at 2.87 Å) [4 more F at 3.03 to 3.12 Å]", "Mn": "6 F (2 at 1.86, 2 at 1.88 and 2 at 2.10 Å) [MnF₆ octahedron, uneven bonds]", "O": "2 H at 0.98 Å (107° apart) and 2 Tl at 2.76 Å (Tl–O–Tl 91°)", "H": "1 O at 0.98 Å, facing 1 F at 1.73 Å (O–H···F 178°)", "F1": "2 Mn at 2.10 Å (178° apart)", "F2": "1 Mn at 1.86 Å and 2 Tl at 2.77 Å", "F3": "1 H at 1.73 Å (bonded to another atom), 1 Mn at 1.88 Å and 2 Tl at 2.87 Å"}, "shortest_distances_of_other_pairs_Å": {"Tl–Mn": 3.66, "Tl–Tl": 3.93}, "lowest_mixture_of_other_formulas": [{"formula": "Tl3MnF6", "space_group": "I4_1/a", "share_of_atoms": 0.455, "formation_energy_eV_per_atom": -2.298, "structure_is_from": "our own calculations"}, {"formula": "TlMnF4·H2O", "space_group": "C2/c", "share_of_atoms": 0.409, "formation_energy_eV_per_atom": -2.073, "structure_is_from": "the Materials Project"}, {"formula": "H2O", "space_group": "R-3", "share_of_atoms": 0.136, "formation_energy_eV_per_atom": -1.085, "structure_is_from": "the Materials Project"}], "energy_above_that_mixture_meV_per_atom": -16}, "structure": {"cell": {"a": 9.336, "b": 7.719, "c": 8.394}, "sites": [["Tl", "8g", 0.2112, 0.293, 0.25], ["Mn", "4a", 0, 0, 0], ["O", "4c", 0, 0.5426, 0.25], ["H", "8f", 0, 0.3816, 0.6565], ["F", "4c", 0, -0.0048, 0.25], ["F", "8e", 0.1988, 0, 0], ["F", "8f", 0, 0.243, 0.005]], "relaxed_in": "r²SCAN+U+rVV10 (U = 1.7 eV on Mn)", "before_relaxation": {"source": "a calculated one from the Materials Project", "space_group": "Cmcm", "cell": {"a": 10.051, "b": 7.97, "c": 8.506}, "sites": [["Tl", "8g", 0.1987, 0.3087, 0.25], ["Mn", "4a", 0, 0, 0], ["O", "4c", 0, 0.5555, 0.25], ["H", "8f", 0, 0.3695, 0.6567], ["F", "4c", 0, 0.004, 0.25], ["F", "8e", 0.1883, 0, 0], ["F", "8f", 0, 0.2411, 0.0027]]}}, "notes_on_the_results": {"notes": ["Through its 1 O and 4 F, Tl shares a face with 1 Tl, and corners with 2 Tl (Tl–F–Tl 145°) and 4 Mn. Through its 6 F, Mn shares corners with 8 Tl and 2 Mn (Mn–F–Mn 178°).", "The formation energy is relative to hcp Tl, Mn's fitted energy, O₂'s fitted energy, H₂ molecules and F₂'s fitted energy.", "The relaxed crystal is itself among the listed phases, and the Materials Project or the COD lists a sample in its space group.", "Occupations of the d shells' natural orbitals, out of 1 for each spin, with U = 1.7 eV on Mn: Mn, majority 1.00 × 2, 0.99, 0.98, 0.35 and minority 0.22, 0.14, 0.08, 0.06 × 2.", "The electrons with a U may settle in several states, and this is the lowest that a search found in this cell.", "The band gap is direct, at the zone-boundary point k = (1, 0, 0.5). The conduction bands are as low at the zone-boundary point k = (1, 0, 0), to within 0.01 eV. Here k is in the reciprocal axes of the conventional cell."]}, "run_times": {"relaxation_and_ground_state": ["Our DFT code, r²SCAN+U+rVV10 single point, 5 runs (22 atoms, spin-polarised): from 16 s (16 k-points, light settings) to 24 s (32 k-points) on 4 vCPUs (AMD EPYC), summing to 1.7 min.", "Our DFT code, r²SCAN+U+rVV10 single point, 13 runs (spin-polarised, light settings): from 8 s (22 atoms, 32 k-points) to 20 s (44 atoms, 48 k-points) on 16 vCPUs (AMD EPYC), summing to 3.3 min.", "Our DFT code, r²SCAN+U+rVV10 search for the lowest filling of the orbitals, 2 runs (22 atoms, 8 k-points, spin-polarised, light settings): 19 to 50 s each on 4 vCPUs (AMD EPYC).", "Our DFT code, r²SCAN+U+rVV10 relaxation, 6 runs (spin-polarised): from 11 s (22 atoms, 32 k-points, 2 steps) to 53 s (44 atoms, 3×3×3 k-mesh, 11 steps) on 16 vCPUs (AMD EPYC), summing to 2.8 min.", "Our DFT code, r²SCAN+U+rVV10 single point with band energies, 3 runs (22 atoms, spin-polarised): from 12 s (32 k-points, bands at 14 k-points) to 26 s (128 k-points, bands at 75 k-points) on 16 vCPUs (AMD EPYC), summing to 63 s.", "Our DFT code, r²SCAN+U+rVV10+SOC single point with band energies (22 atoms, 32 k-points, bands at 14 k-points): 2.1 min on 16 vCPUs (AMD EPYC).", "Together these used 2.6 vCPU-hours."]}}